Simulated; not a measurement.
{"formula": "Sr2PdAgN", "space_group": "P4/mmm", "property": "optical response and colour of a metal", "method": {"name": "r²SCAN", "program": "dft", "known_error": "In our tests on 21 metals, its reflectance near 633 nm missed the measured one by 4 percentage points in the median, but by 19 to 28 in copper, TiN and AuAl₂, and in an earlier test by 38 in VN."}, "notes": ["The spectrum is that of independent particles, without local fields or spin–orbit coupling. The free electrons' damping isn't calculated, but taken as 0.1 eV. The transitions between bands are smeared by 0.1 eV, and their lifetimes, which would smooth peaks and dips, are left out.", "A reflectance is a flat surface's at normal incidence, and the colour is that of its mirror reflection in daylight. They and ε are means over polarisations. The film is free-standing and has that mean ε, and the sunlight is AM1.5G. The sphere is far smaller than the wavelength, and a value for a range is a mean over photon energy. The dip is the lowest clear local minimum from 390 to 750 nm, and its place is only rough.", "r²SCAN puts the filled d bands of Ag too high, so any transitions from them begin too low, in a true metal by some tenths of an eV. These are the figures of the magnetic order that is given, and can change much with that order. The plasma energy and colour can be far off if the moments are false.", "The lowest plasmon is taken as the first energy at which ε₁ rises through zero with an ε₂ under 2, or under 5 if that zero is sharp. The strongest peak of energy loss can lie far higher. Over 8 eV ε₁ often grazes zero, so the plasmon can be many eV wide, and another zero could have counted. Its energy hasn't been tested against measurement."], "caution": "The crystal's structure or ground state is in some doubt; see the notes after the results.", "structure": {"cell": {"a": 5.309, "c": 3.99}, "sites": [["Sr", "2e", 0, 0.5, 0.5], ["Pd", "1a", 0, 0, 0], ["Ag", "1c", 0.5, 0.5, 0], ["N", "1b", 0, 0, 0.5]], "relaxed_in": "r²SCAN", "starting_structure": "a calculated one from the Alexandria database"}, "values": {"unscreened_plasma_energy_of_free_electrons_eV": 3.0, "least_unscreened_plasma_energy_over_polarisations_eV": 2.38, "polarisation_of_plasmon_and_onset": "along c", "lowest_plasmon_eV": 9.64, "interband_onset_eV": null, "reflectance_percent": {"450 nm": 44, "550 nm": 42, "633 nm": 40, "650 nm": 40}, "permittivity_at_633_nm": {"ε1": 5.2, "ε2": 9.0}, "dip_in_reflectance": {"wavelength_nm": 650, "reflectance_percent": 40}, "interband_ε2": {"0.5 eV": 30, "0.75 eV": 20, "1 eV": 9.4, "1.25 eV": 7.2, "1.5 eV": 6.4, "2 eV": 9.3, "3 eV": 8.2, "5 eV": 2.5}, "colour_CIELAB": {"L*": 71, "a*": -1, "b*": -3, "C*": 3}, "sunlight_absorbed_by_an_opaque_piece_percent": 54, "daylight_through_a_10_nm_film_percent": 38, "width_of_hyperbolic_range_eV": 0.28, "absorption_of_a_small_sphere_in_water_um2_per_um3": {"400 to 700 nm": 23, "700 to 1350 nm": 8.6}, "mean_interband_ε2_from_800_to_2500_nm": 13}, "ground_state": {"method": "r²SCAN", "program": "dft", "energy_above_hull_meV_per_atom": 105, "magnetic_order": "antiferromagnetic", "kind_of_order_is_decided_in_this_method": false}, "notes_on_the_results": {"notes": ["The free electrons' plasma energy is 3.00 eV (2.4 across c and 4.0 along c). The plasmon is given for light polarised along c, where the crystal conducts best. That polarisation's ε₁ first rises through zero at 2.53 eV, but with an ε₂ of 4.8 that is too damped to count as a plasmon. With such a loss a zero counts only if its width is under a fifth of its energy, and this one's width is 1.05 eV. The lowest zero that is sharp, or has little loss, is the plasmon at 9.64 eV.", "Up to 8 eV, the mean ε₂ of the transitions between bands has local peaks of 14 at 2.5 eV and 3.2 at 6.2 eV. For light polarised along c, the ε₂ of the transitions between bands is already over 1 at 0.3 eV, the lowest energy that is looked at, so no onset is given. A clear window, in which it stays under 1 just above the plasmon, is looked for only where the plasmon lies under 5 eV.", "At 633 nm, by axis, ε is 9.1 + 10i across c and −2.5 + 6.8i along c. Depending on the polarisation, it reflects 37% across c and 46% along c, a contrast of 9 points.", "Between 0.5 and 5 eV, a small sphere of it in water absorbs with its most prominent peak at 4.20 eV, where its cross-section for each volume is 78 μm² per μm³ and ε is −0.69 + 3.4i. The sphere's plasmon needs ε₁ near −3.5 and a small ε₂.", "From 1.39 eV to 1.67 eV the crystal is hyperbolic: ε₁ is negative for one polarisation and positive for another, and in both larger in size than ε₂. The loss matters least at 1.60 eV, where ε is 8.9 + 7.5i across c and −7.2 + 5.6i along c. Its lower end is set by the positive ε₁, and just beyond it ε is 6.9 + 6.9i across c. Its upper end is set by the negative ε₁, and just beyond it ε is −5.5 + 5.5i along c.", "The remaining notes are on the crystal's structure and ground state.", "The magnetic order is undecided, since the lowest states are too close to rank with confidence. Only some starts reach its moments, and DFT often gives such a metal moments that the real one lacks, so this one's may not be real."]}, "run_times": {"this_property": ["r²SCAN single point with independent-particle optics (10 atoms, 400 k-points, 200-point k-mesh for the optics, 158 bands, k·p interpolation between the k-points, spin-polarised): 1.7 min on 16 vCPUs (Intel Xeon)."]}}